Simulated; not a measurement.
{"formula": "TiBi4", "space_group": "Ibam", "property": "relaxed structure and formation energy", "method": {"name": "r²SCAN+rVV10", "program": "our DFT code"}, "notes": ["A learned potential took the relaxation's first steps, and DFT finished it. No distortion of lower symmetry was looked for, except any that an order of spins or orbitals brings, so the crystal may be unstable against one.", "The values with spin–orbit coupling rest on a further run, with no atom moved. All the others leave it out. In our tests on six compounds, our DFT code and VASP differed by 0.01 eV per atom on average in the coupling's effect on the formation energy.", "The hull is built from a list of measured and predicted phases of these elements, in the same method. Most of those were relaxed by a learned potential and then loosely by DFT, which in a few left the potential's cell as it was.", "In our tests the cohesive energies of 22 transition metals missed by 0.4 eV per atom on average, and a compound carries its elements' errors in proportion.", "Without spin–orbit coupling, which lowers free atoms of Tl, Pb, Bi and Po, the cohesive energy is too high.", "The states at the Fermi level are averaged over about 0.1 eV.", "A label such as Bi1 counts that element's sites, in the structure's order.", "Our list of phases has no other structure of this formula, so none was compared."], "values": {"formation_energy_eV_per_atom": -0.046, "energy_above_hull_meV_per_atom": 77, "cohesive_energy_eV_per_atom": 3.07, "band_gap_eV": 0.0, "states_at_fermi_level_per_eV_per_atom": 0.57, "unenhanced_sommerfeld_coefficient_mJ_per_K2_per_mol_of_atoms": 1.34, "density_g_per_cm3": 10.3, "volume_Å3_per_atom": 28.51, "magnetic_order": "none", "formation_energy_with_spin_orbit_eV_per_atom": -0.034, "band_gap_with_spin_orbit_eV": 0.0, "states_at_fermi_level_with_spin_orbit_per_eV_per_atom": 0.49, "dimensions_of_bonding": 3, "is_polar": false, "nearest_neighbours_Å": {"Ti–Bi": 2.91}, "neighbours": {"Ti": "8 Bi (4 at 2.91 and 4 at 3.00 Å) and 2 Ti at 2.92 Å", "Bi1": "2 Ti at 2.91 Å (60° apart) and 4 Bi (3 at 3.37 and 1 at 3.55 Å)", "Bi2": "2 Ti at 3.00 Å (58° apart) and 8 Bi at 3.33 to 3.72 Å"}, "lowest_mixture_of_other_formulas": [{"formula": "TiBi2", "space_group": "I4/mcm", "share_of_atoms": 0.6, "formation_energy_eV_per_atom": -0.205, "structure_is_by_analogy": true}, {"formula": "Bi", "share_of_atoms": 0.4}], "energy_above_that_mixture_meV_per_atom": 77}, "structure": {"cell": {"a": 7.274, "b": 13.403, "c": 5.848}, "sites": [["Ti", "4a", 0, 0, 0.25], ["Bi", "8j", 0.1585, 0.1671, 0], ["Bi", "8j", 0.1724, 0.4185, 0]], "relaxed_in": "r²SCAN+rVV10", "before_relaxation": {"source": "a calculated one from the Alexandria database", "space_group": "Ibam", "cell": {"a": 7.371, "b": 13.54, "c": 5.91}, "sites": [["Ti", "4a", 0, 0, 0.25], ["Bi", "8j", 0.1564, 0.1675, 0], ["Bi", "8j", 0.1729, 0.4192, 0]]}}, "notes_on_the_results": {"notes": ["The formation energy is relative to ω-Ti (lower in r²SCAN+rVV10 than its usual form) and rhombohedral Bi.", "No lower state came from starting with parallel or opposed spins."], "on_the_method": {"known_error": "On compounds with a large volume per atom in our tests, it missed measured formation enthalpies by 0.06 eV per atom and volumes by 1.7% on average. Its competing phases and elements may have used any of our builds. Put on one zero, their energies agreed within 0.13 meV per atom in nine of ten, but about one magnetic run in fifty ended in another state."}}, "run_times": {"relaxation_and_ground_state": ["The learned potential PET-MAD, first guess at the structure, which DFT may not use (10 atoms): 10 s on 4 vCPUs (Intel Xeon).", "Our DFT code, r²SCAN+rVV10 single point, 3 runs (10 atoms): from 10 s (120 k-points, light settings) to 14 s (32 k-points, spin-polarised) on 4 vCPUs (AMD EPYC), summing to 35 s.", "Our DFT code, r²SCAN+rVV10 single point, 8 runs: from 4 s (10 atoms, 120 k-points, spin-polarised, light settings) to 24 s (20 atoms, 64 k-points, spin-polarised, light settings) on 16 vCPUs (AMD EPYC), summing to 83 s.", "Our DFT code, r²SCAN+rVV10 relaxation (10 atoms, 135 k-points, 8 steps): 12 s on 16 vCPUs (AMD EPYC).", "Our DFT code, r²SCAN+rVV10 single point with band energies (10 atoms, 147 k-points, bands at 132 k-points): 11 s on 16 vCPUs (AMD EPYC).", "Our DFT code, r²SCAN+rVV10 single point with density of states (10 atoms, 75 k-points, 600-point k-mesh for the density of states): 7 s on 16 vCPUs (AMD EPYC).", "Our DFT code, r²SCAN+rVV10+SOC single point with density of states (10 atoms, 75 k-points, 600-point k-mesh for the density of states): 29 s on 16 vCPUs (AMD EPYC).", "Together these used 41 vCPU-minutes."]}}